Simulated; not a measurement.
{"formula": "BaAgScTe2Se", "space_group": "Cmcm", "property": "band gap under pressure", "method": {"name": "r²SCAN+rVV10, from cells of slightly less and more volume with the shape and atoms relaxed, at 0 K", "program": "dft", "known_error": "In our tests of r²SCAN on nine mostly stiff crystals without moments, the gap's dE/d ln V was on average 1.0 eV from the measured one and its dE/dP 7 meV per GPa, though a soft crystal's error per GPa can be many times that."}, "notes": ["The slopes leave out spin–orbit coupling, which can change them.", "The remaining notes are on the crystal's structure and ground state.", "r²SCAN+rVV10 puts Cu's and Ag's filled d levels too high, so such a compound's gap is typically 0.6 to 1.1 eV too narrow, and can close.", "With spin–orbit coupling a gap in r²SCAN+rVV10 is usually too narrow, so it needn't be nearer the real one than the gap without."], "values": {"gap_slope_with_pressure_meV_per_GPa": -46.6, "gap_slope_with_log_volume_eV": 2.2, "least_direct_gap_slope_with_log_volume_eV": 1.57, "hydrostatic_bulk_modulus_GPa": 47.3}, "structure": {"cell": {"a": 4.347, "b": 14.564, "c": 10.768}, "sites": [["Ag", "4c", 0, 0.472, 0.25], ["Ba", "4c", 0, 0.7425, 0.25], ["Sc", "4a", 0, 0, 0], ["Te", "8f", 0, 0.3635, 0.0432], ["Se", "4c", 0, 0.0722, 0.25]], "relaxed_in": "r²SCAN+rVV10", "starting_structure": "a calculated one from the Open Quantum Materials Database"}, "ground_state": {"method": "r²SCAN+rVV10", "program": "dft", "energy_above_hull_meV_per_atom": 46, "band_gap_eV": 0.78, "band_gap_with_spin_orbit_eV": 0.63, "magnetic_order": "none"}, "notes_on_the_results": {"notes": ["With 2% less and more volume (steps of 0.02 in ln V), and the shape and atoms relaxed, the pressure changes by +0.99 and −0.90 GPa, which is a bulk modulus of 47.3 GPa. Each 1% of volume changes a by 0.31%, b by 0.42% and c by 0.27%.", "The r²SCAN+rVV10 gap changes by −45 meV when squeezed and by +43 meV when stretched, so dE/d ln V is 2.20 eV and dE/dP is −46.6 meV per GPa.", "The least direct gap changes by −32 meV when squeezed and by +31 meV when stretched, so its dE/d ln V is 1.57 eV and its dE/dP is −33.3 meV per GPa."]}, "run_times": {"this_property": ["r²SCAN+rVV10 relaxation in a fixed cell, 6 runs (12 atoms, 120 k-points): from 6 s (1 step) to 37 s (5 steps) on 16 vCPUs, summing to 88 s.", "r²SCAN+rVV10 single point with band energies, 3 runs (12 atoms, 80 k-points, bands at 54 k-points): 7 to 25 s each on 16 vCPUs, summing to 50 s.", "Together these used 37 vCPU-minutes."]}}